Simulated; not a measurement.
{"formula": "TiPtZn", "space_group": "P6_3/mmc", "property": "magnetic moments under pressure", "method": {"name": "r²SCAN, from cells of slightly less and more volume with the shape and atoms relaxed, at 0 K", "program": "dft", "known_error": "In our tests of r²SCAN on three strongly magnetic metals, the net moment's fall with pressure was within 12% of the measured one in two of them, but three times too small in YFe₂, and in 29 crystals whose d ln m/d ln V was 1 or more, another meta-GGA found no magnetic order in half, and typically differed by a factor of two in the rest."}, "notes": ["The values leave out spin–orbit coupling."], "caution": "The crystal's structure or ground state is in some doubt; see the notes after the results.", "structure": {"cell": {"a": 4.394, "c": 5.316}, "sites": [["Ti", "2a", 0, 0, 0], ["Pt", "2c", "1/3", "2/3", 0.25], ["Zn", "2d", "1/3", "2/3", 0.75]], "relaxed_in": "r²SCAN", "starting_structure": "a calculated one, made by putting other elements into a structure from the Materials Project or the Crystallography Open Database and relaxing it with the learned potential PET-OMat"}, "values": {"log_moment_slope_with_log_volume": 2.93, "hydrostatic_bulk_modulus_GPa": 167}, "ground_state": {"method": "r²SCAN", "program": "dft", "energy_above_hull_meV_per_atom": 36, "magnetic_order": "antiferromagnetic"}, "notes_on_the_results": {"notes": ["With 2% less and more volume (steps of 0.02 in ln V), and the shape and atoms relaxed, in the same magnetic order, the pressure changes by +3.50 and −3.19 GPa, which is a bulk modulus of 167 GPa. Each 1% of volume changes a by 0.27% and c by 0.46%.", "The integral of the spin density's size, which is 0.18 μB per atom, changes by −6.02% when squeezed and by +5.70% when stretched, so d ln m/d ln V is 2.93.", "The remaining notes are on the crystal's structure and ground state.", "The crystal lies 36 meV per atom above another structure of this formula, one built by analogy with a form of TiNiZn, in space group Cmcm.", "Only some starts reach its moments, and DFT often gives such a metal moments that the real one lacks, so this one's may not be real.", "In its magnetic order, a distortion shifts atoms by up to 0.02 Å, which is averaged out in the structure that is given."]}, "run_times": {"this_property": ["r²SCAN relaxation in a fixed cell, 6 runs (12 atoms, 540 k-points, spin-polarised): from 50 s (2 steps) to 2.0 min (4 steps) on 16 vCPUs (AMD EPYC), summing to 7.8 min."]}}